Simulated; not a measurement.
{"property": "binding of a point defect to a dislocation", "host": "AlN", "host_structure": "wurtzite", "dislocation": "threading edge (a-type) dislocation", "burgers_vector": "1/3⟨11-20⟩, 3.11 Å long", "line": "[0001]", "glide_plane": "{1-100}", "form": "4 ring (rings as seen along the line)", "defect": "Ca in place of Al", "series": ["Substitutes for Al, and its vacancy, at the threading edge (a-type) dislocation (4 ring) in AlN, by defect", "Ca in place of Al at the dislocations of AlN, by dislocation"], "definition": "The defect's energy in the perfect crystal less that at its best place found at the core, each over the same cell without it, so that a positive value means attraction. The defect is defined by the atoms added and removed, and may take any shape. The main value has the Fermi level at the middle of each method's own gap, and on each side the charge that HSE06 makes stable there, among those found. The cores' own bands keep their filling.", "cell": "A periodic cell of 680 atoms, 10.0 Å long along the line, has two straight dislocations of opposite sign. Each lies 18 Å from the nearest other, and the cell was strained to cancel its mean stress, except along the line. One dislocation takes the defect.", "method": "Plane-wave PAW DFT in our DFT code, at 0 K, with no vibrations or spin–orbit coupling. Every run has a cutoff of 330 eV (the middle of its fade, and below the program's default for many elements) and Gaussian smearing of 0.01 eV. r²SCAN relaxed the structures, at its own lattice. The values in HSE06 and a dielectric-dependent r²SCAN hybrid (23.6% exact exchange, which is 1/ε∞ in r²SCAN) are single points on those. Each supercell's energy follows our DFT code's search for lower electronic states, magnetic ones included. The reference is a perfect supercell of 672 atoms with the same length along the line. Forces are under 0.02 eV/Å, at the k-point (¼, ¼, ¼). Charged cells have Kumagai and Oba's correction, with r²SCAN's static permittivity (a mean of 8.2), and the two cells are aligned by the potential at the atoms farthest from the cores. A charge counts only where our own test finds its carriers bound to the defect, and not spread through the cell or along a core. A carrier that only a hybrid's own relaxation would trap is missed.", "search": "At the core the learned potential PET-MAD made 63 relaxations, from unlike sites and from random leaps. At each charge of the main search another learned potential relaxed 43 starts. DFT relaxed 14 structures: the lowest of those and some sites picked for their strain or bonding, and at other charges its own lowest. The perfect crystal was searched likewise, with 7 in DFT.", "known_errors": "This kind of calculation missed its small check against measurements. In Si, r²SCAN binds neutral O 44% and neutral B 90% more strongly than measured, and neutral Au 53% more weakly, though measurements average over sites. A weaker check of sites, mostly against images of nitride alloys, passed with 9 of 10: in eight cases in GaN, AlN and diamond (four from one experiment) r²SCAN puts the solute on the observed side of the core, as its size alone would, and in GaN it picks the dislocation that gathers more Al, but not the one that gathers more Mg. Binding energies in other hosts, and the charge levels, are unchecked. In 15 repeats, a cell with 1.8 times the atoms changed r²SCAN's binding by 0.025 eV (3%) on average, and by up to 0.08 eV (20%) for a charged dopant in GaAs. In 5, a longer line changed it by 0.016 eV (1%) on average. In 29 random cases, two searches from different seeds, one twice as wide and neither with exchanges of atoms, gave main values within 0.05 eV in 25. For a vacancy and an interstitial in SiC they differed by 0.6 and 0.7 eV (19 and 66%). In 6 cases the energy at some charge differed by over 0.1 eV, so the other charges and the levels are less sure. On 67 bindings in 14 semiconductors, r²SCAN in VASP differed by 0.024 eV (2%) on average, and at most by 0.18 eV (43%), for Cu in InP. That leaves out five in which VASP ended in another spin state, and those in which it gave no value. In 58 tests of r²SCAN, PBEsol and RPBE on small cells, these settings gave forces within 0.5% of those at 600 eV with the default cores.", "doubts": ["Some of these results are doubtful; see the notes after them."], "charge": {"at_the_core": -1, "in_the_perfect_crystal": -1}, "binding_energy_eV": {"r²SCAN": 3.66, "HSE06": 3.61, "dielectric-dependent r²SCAN hybrid": 3.94}, "by_charge": {"+3": {"r²SCAN at the core": "leaves holes in a band", "r²SCAN in the perfect crystal": "leaves holes in a band"}, "+2": {"r²SCAN at the core": "not calculated", "r²SCAN in the perfect crystal": "leaves holes in a band"}, "+1": {"r²SCAN at the core": "4 N at 2.29–2.55 Å, 2.0 μB, but not stable while the clean core is neutral, so the core itself may hold these carriers", "r²SCAN in the perfect crystal": "4 N at 2.20–2.25 Å, 2.0 μB"}, "0": {"r²SCAN at the core": "5 N at 2.34–2.51 Å, 1.0 μB", "r²SCAN in the perfect crystal": "4 N at 2.18–2.25 Å, 1.0 μB", "binding_eV": {"r²SCAN": 3.8, "HSE06": 3.63}}, "−1": {"r²SCAN at the core": "6 N + 1 Al at 2.34–2.91 Å, 0.0 μB", "r²SCAN in the perfect crystal": "4 N at 2.20–2.24 Å, 0.0 μB", "binding_eV": {"r²SCAN": 3.66, "HSE06": 3.61}}, "−2": {"r²SCAN at the core": "5 N + 1 Al at 2.34–2.91 Å, 1.0 μB, but not stable while the clean core is neutral, so the core itself may hold these carriers", "r²SCAN in the perfect crystal": "not calculated"}}, "charge_levels": {"about": "Transitions between the charges that count, in eV above the perfect crystal's valence edge, so with no shallow, hydrogen-like ones. HSE06 has only the charges that r²SCAN makes stable in or near its gap, at the core or in the crystal. The core's are given only within the window in which the clean core stays neutral, as judged by the clean array's bands and by opening a bond to trap two carriers, with like trials of one. Here it's narrowed by a deeper trap, which separate runs found by relaxing a guest's charged form without the guest.", "r²SCAN": {"crystal's_gap": 4.91, "in_the_perfect_crystal": {"+1/0": 0.11, "0/−1": 0.57}, "window": [0.56, 3.09], "binding_eV_with_the_Fermi_level_at_the_window's_ends": [3.8, 3.66]}, "HSE06": {"crystal's_gap": 5.59, "in_the_perfect_crystal": {"+1/0": 0.37, "0/−1": 0.99}, "window": [0.63, 3.72], "binding_eV_with_the_Fermi_level_at_the_window's_ends": [3.63, 3.61]}}, "by_place": {"about": "r²SCAN's binding at each unlike place that it relaxed, with the charge −1 there and in the perfect crystal.", "columns": ["x from the core's middle (Å)", "y", "the clean site's volume (% over the crystal's)", "nearest atoms", "binding (eV)"], "rows": [[0.0, 0.5, 8.5, "6 N + 1 Al at 2.34–2.91 Å", 3.66], [-1.7, 1.3, 12.4, "4 N at 2.26–2.49 Å", 3.05], [1.6, 1.3, 11.4, "5 N at 2.26–2.82 Å", 2.96], [13.2, -0.7, -1.1, "4 N at 2.19–2.23 Å", -0.16, "between the dislocations"], [0.0, -2.6, -8.9, "4 N at 2.14–2.20 Å", -1.13]]}, "structures_in_r²SCAN": {"about": "Of the main states. Atoms are given in Å from the guest, with z along the line, and at the core y normal to {1-100}. The crystal's nearest neighbours are 1.89 Å apart. A Löwdin charge depends on its basis, and suits only a comparison of the two places.", "clean_core": {"period_ang": 4.98, "in_4.98_ang_of_line": {"rings_of_3_4_5_or_7_atoms": {"4": 2}, "atoms_without_their_four_usual_neighbours": {"Al bonded to 5 N": 1, "N bonded to 5 Al": 1}}, "shortest_and_longest_bonds_ang": {"Al–N": [1.82, 2.23]}, "least_and_greatest_bond_angle_deg": [71, 149]}, "at_the_core": {"ang_from_the_core's_middle": 0.5, "side": "away from the extra half-plane (stretched)", "clean_site's_Voronoi_volume_percent_over_the_crystal's": 8.5, "clean_site's_neighbours": {"N": 5}, "electron's_potential_energy_at_the_clean_site_over_the_far_atoms'_eV": -1.18, "nearest_atoms": "6 N + 1 Al at 2.34–2.91 Å", "ang_off_its_site": 0.26, "host_atoms_that_moved_over_0.3_bonds": 0, "Lowdin_charge_e": 1.82, "moment_added_to_the_cell_muB": 0.0, "charge_correction_eV": 0.05, "atoms": ["Ca 0.00 0.00 0.00", "N -1.33 -1.87 -0.48", "N 2.08 1.05 -0.44", "N 1.37 -1.90 -0.45", "N -2.14 1.09 -0.42", "N 0.05 -0.14 2.55", "N 0.37 -0.25 -2.87", "Al 0.02 -2.91 0.17", "Al 1.90 0.94 -2.30", "Al -1.23 -1.90 -2.28", "Al 1.31 -1.89 -2.28", "Al 1.76 2.75 0.20", "Al -2.19 1.14 -2.23", "Al -1.81 2.80 0.21"]}, "in_the_perfect_crystal": {"nearest_atoms": "4 N at 2.20–2.24 Å", "ang_off_its_site": 0.07, "host_atoms_that_moved_over_0.3_bonds": 0, "Lowdin_charge_e": 1.84, "moment_added_to_the_cell_muB": 0.0, "charge_correction_eV": 0.05, "atoms": ["Ca 0.00 0.00 0.00", "N 0.00 2.11 -0.63", "N 1.82 -1.05 -0.63", "N -1.82 -1.05 -0.63", "N 0.00 0.00 2.24", "N 0.00 0.00 -2.96", "Al -1.61 -0.93 -2.45", "Al 0.00 1.85 -2.45", "Al 1.61 -0.93 -2.45", "Al -3.16 -0.03 0.06", "Al -1.56 2.75 0.06", "Al 3.17 -0.03 0.06", "Al -1.61 -2.73 0.06", "Al 1.56 2.76 0.06", "Al 1.61 -2.73 0.06", "Al -1.56 -0.90 2.61", "Al 0.00 1.80 2.61", "Al 1.56 -0.90 2.61"]}}, "notes_on_the_results": {"doubts": ["With the guest replaced by Al again, the dislocation relaxed up to 0.46 eV below the clean cell in r²SCAN. In every method such a fall is taken off the binding of each state whose core has changed in that way, which the main one's hasn't. A state that is only about halfway there is unsure by the whole fall, and a level includes any difference between its two charges' falls."]}, "run_times": ["r²SCAN relaxation of the host alone in the dipole's cell, with a search for lower electronic states, in our DFT code (680 atoms): 462 s on 16 vCPUs (AMD EPYC).", "a search of a defect's sites and shapes, with the learned potential PET-MAD, 2 runs (672 to 680 atoms): 228 to 445 s each on 16 vCPUs (AMD EPYC, Intel Xeon).", "r²SCAN relaxation of the defect in the dipole's cell, with a search for lower electronic states, in our DFT code, 14 runs (680 atoms): 24 to 246 s each on one H100.", "relaxations with a learned potential, and not DFT, 10 runs (672 to 680 atoms): 6 to 26 s each on one shared H100.", "r²SCAN relaxation of the host after the guest has left, in the dipole's cell, with a search for lower electronic states, in our DFT code, 3 runs (680 atoms): 24 to 27 s each on one H100.", "HSE06 single point of the defect in the dipole's cell, with a search for lower electronic states, in our DFT code, 4 runs (680 atoms): 40 to 54 s each on one H100.", "HSE06 single point of the host alone in the dipole's cell, with a search for lower electronic states, in our DFT code (680 atoms): 38 s on one H200.", "HSE06 single point of the host after the guest has left, in the dipole's cell, with a search for lower electronic states, in our DFT code, 3 runs (680 atoms): 39 to 45 s each on one H100.", "r²SCAN relaxation of carriers that the clean core traps, in the dipole's cell, with a search for lower electronic states, in our DFT code, 4 runs (680 atoms): 784 to 5,592 s each on 16 vCPUs (AMD EPYC, Intel Xeon).", "r²SCAN relaxation of the host after the guest has left, in the dipole's cell, with a search for lower electronic states, in our DFT code (680 atoms): 2,333 s on 16 vCPUs (Intel Xeon).", "HSE06 single point of carriers that the clean core traps, in the dipole's cell, with a search for lower electronic states, in our DFT code (680 atoms): 1,411 s on 32 vCPUs (Intel Xeon).", "HSE06 single point of the host after the guest has left, in the dipole's cell, with a search for lower electronic states, in our DFT code (680 atoms): 1,830 s on 32 vCPUs (Intel Xeon).", "dielectric-dependent r²SCAN hybrid single point of the defect in the dipole's cell, with a search for lower electronic states, in our DFT code (680 atoms): 55 s on one H100.", "dielectric-dependent r²SCAN hybrid single point of the host alone in the dipole's cell, with a search for lower electronic states, in our DFT code (680 atoms): 60 s on one H200.", "r²SCAN relaxation of the host alone in the perfect supercell, with a search for lower electronic states, in our DFT code (672 atoms): 371 s on 16 vCPUs (AMD EPYC).", "r²SCAN relaxation of the defect in the perfect supercell, with a search for lower electronic states, in our DFT code, 7 runs (672 atoms): 22 to 165 s each on one H100.", "HSE06 single point of the defect in the perfect supercell, with a search for lower electronic states, in our DFT code, 3 runs (672 atoms): 40 to 57 s each on one H100.", "HSE06 single point of the host alone in the perfect supercell, with a search for lower electronic states, in our DFT code (672 atoms): 45 s on one H200.", "dielectric-dependent r²SCAN hybrid single point of the defect in the perfect supercell, with a search for lower electronic states, in our DFT code (672 atoms): 53 s on one H100.", "dielectric-dependent r²SCAN hybrid single point of the host alone in the perfect supercell, with a search for lower electronic states, in our DFT code (672 atoms): 54 s on one H200."]}